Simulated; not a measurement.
{"fragment": "Cp", "formula": "C5H5", "abbreviations": {"Cp": "cyclopentadienyl, C5H5"}, "face": "hexagonal MoSi₂(10-11)", "about": "Part of a network of reactions for the thermal atomic layer deposition of MoSi2 on itself. The slab was cut from the crystal at rev-vdW-DF2's lattice (a = 4.612, c = 6.600 Å), and is 6.8 Å thick, with its lowest 45% of atoms held and Si outermost. In rev-vdW-DF2 it had the lowest surface energy, by only 0.7%, of 24 endings of 6 low-index faces that aren't polar, each in its smallest cell, at chemical potentials midway between those of the film's equilibria with its two neighbouring solids. In rev-vdW-DF2's tests of this slab with Cl, CO and an adatom, a finer k-mesh than the energies' moved an energy of adsorption by up to 0.02 eV (1.5%), a wider cell (where the site was the same) by 0.02 eV (1.3%), and more held layers by 0.03 eV (2.0%), where the percentages are of those energies' mean size. The solid MoSi2 of a cycle's reactions is the usual form, against which this one's static energy is +0.028 eV an atom in rev-vdW-DF2. The film is taken to be this form of the crystal, though it may grow in another, or be amorphous.", "method": "Plane-wave PAW DFT. rev-vdW-DF2 made the structures and vibrations, from starts that learned potentials proposed, and r²SCAN+rVV10, optB88-vdW and RPBE are single points on those structures. optB88-vdW is close kin to rev-vdW-DF2, so their agreement shows little, and RPBE has no dispersion, so it binds large fragments too weakly. A star marks what is adsorbed. Each fragment is alone in its cell on a clean face, where a film that grows is crowded and rough. Energies are electronic, with no zero-point energy unless they say so. The slab is Mo18Si42, with its lowest 27 atoms held, in a cell of 1.07 nm² by 22.5 Å, with a dipole correction. Its k-mesh is 2×2 shifted for structures and 3×3 for energies, which are extrapolated from a Gaussian smearing of 0.2 eV. Each energy had a search for lower electronic states. rev-vdW-DF2's also tested for a magnet, and the other methods have spin only where it found one. Free molecules and solids were relaxed in rev-vdW-DF2 too, in cells and meshes of their own, and each method has one cutoff for them and the slab. Atoms count as bonded within 1.22 times the sum of their covalent radii plus 0.1 Å, and hollows of different stacking aren't told apart. Wavenumbers are with the slab held still, so by the reduced mass the stretch of a bond to one of its atoms is too low, by up to about half where that atom is much the lighter.", "search": "The learned potential PET-MAD relaxed 112 starts, which were made by docking it at random sites. It then tried 96 changes to the lowest. Another learned potential relaxed 144 more starts. DFT relaxed 5 of the proposed structures.", "known_errors": ["Against 9 binding energies of H, O and small molecules on Ru, Rh and Ir, derived from measurements, the mean absolute error was 0.33 eV (29% of the mean size) in rev-vdW-DF2, 0.49 (43%) in r²SCAN+rVV10, 0.33 (29%) in optB88-vdW and 0.29 (25%) in RPBE. In rev-vdW-DF2, all of them were too strong. RPBE's error is mostly that of NH₃ and two alkanes, which it binds too weakly or not at all. In rev-vdW-DF2, 7 differences between them of over 0.2 eV (0.61 on average) were 25% off, and 100% had the right sign. So rev-vdW-DF2 missed our pass mark (0.2 eV and 25%, with differences under 50% off and 85% right in sign). Trends between faces are barely tested. No measured case had a halogen, a precursor or a large ligand, or was on Mo or a compound.", "A random 75 early fragments were searched again, about three times as hard and from another seed. In rev-vdW-DF2 that found a state over 0.1 eV lower (3% of a mean formation energy) in 6 of them, by at most 0.8 eV. The larger ones among them had had about 50 to 65 starts on PET-MAD, where later ones have 112."], "formation_energy_eV": {"reaction": "5 CH4(g) → (Cp)* + 7.5 H2(g)", "rev-vdW-DF2": 5.37, "r²SCAN+rVV10": 6.03, "optB88-vdW": 5.36, "RPBE": 6.74, "range": "1.38 eV, 23% of their mean size (0.67 eV without RPBE)", "signs": "agree"}, "in_rev-vdW-DF2": {"bonded": "C to 1 Si (×2)", "bonds_to_the_slab_Å": {"C3–Si(s)": [1.99], "C5–Si(s)": [2.22]}, "own_bonds_Å": {"C1–C3": 1.47, "C3–C5": 1.51, "C5–C7": 1.42, "C1–C9": 1.39, "C7–C9": 1.41}, "bader_charge_e": -0.59, "bader_charges_e": {"C1": -0.05, "C3": -0.53, "C5": -0.27, "C7": -0.03, "C9": -0.01}, "work_function_eV": {"clean": 5.07, "with_it": 4.24}, "largest_move_of_a_slab_atom_Å": 0.3, "poses_and_their_eV_above_it_on_the_structures_mesh": [["C to 1 Si (×2)", 0.0], ["C to 1 Si", 0.11], ["C to 1 Si (×3)", 0.15], ["C to 1 Si", 0.17], ["C to 1 Si (×4); C to 1 Mo", 0.25]], "structure_Å": "C1 0.00 0.00 2.20; H2 -1.05 0.26 2.14; C3 1.09 0.89 1.79; H4 1.12 1.88 2.27; C5 2.34 0.06 1.98; H6 3.29 0.54 2.22; C7 1.92 -1.16 2.57; H8 2.59 -1.98 2.84; C9 0.52 -1.21 2.64; H10 -0.07 -2.07 2.95; Si(s) 0.82 1.41 -0.11; Si(s) 2.89 -0.61 -0.06"}, "run_times": ["a search for a fragment's poses with the learned potential PET-MAD (70 atoms): 665 s on 16 vCPUs (AMD EPYC).", "relaxations with a learned potential, and not DFT (70 atoms): 17 s on one shared H100.", "rev-vdW-DF2 relaxation of a slab, 6 runs (60 to 70 atoms): 35 to 254 s each on 16 vCPUs (AMD EPYC, Intel Xeon).", "rev-vdW-DF2 single point on a slab, with a search for lower electronic states, 3 runs (60 to 70 atoms): 17 to 202 s each on 16 vCPUs (AMD EPYC).", "r²SCAN+rVV10 single point on a slab, with a search for lower electronic states, 2 runs (60 to 70 atoms): 61 to 95 s each on 16 vCPUs (AMD EPYC).", "optB88-vdW single point on a slab, with a search for lower electronic states, 2 runs (60 to 70 atoms): 80 to 101 s each on 16 vCPUs (Intel Xeon).", "RPBE single point on a slab, with a search for lower electronic states, 2 runs (60 to 70 atoms): 34 to 36 s each on 16 vCPUs (AMD EPYC, Intel Xeon).", "rev-vdW-DF2 force constants of an adsorbate by finite differences in the DFT code, 2 runs (70 atoms): 214 to 273 s each on 16 vCPUs (AMD EPYC, Intel Xeon)."]}